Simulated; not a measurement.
{"formula": "La5Sn3C", "space_group": "P6_3/mcm", "property": "relaxed structure and formation energy", "method": {"name": "r²SCAN", "program": "dft", "known_error": "On alloys and other crystals with few anions or none in our tests, it missed measured formation enthalpies by 0.05 eV per atom and volumes by 1.5% on average. Its competing phases and elements may have used one too. Put on one zero, their energies agreed within 0.13 meV per atom in nine of ten, but about one magnetic run in fifty ended in another state."}, "notes": ["A learned potential took the relaxation's first steps, and DFT finished it. No distortion of lower symmetry was looked for, except any that an order of spins or orbitals brings, so the crystal may be unstable against one.", "The values with spin–orbit coupling rest on a further run, with no atom moved and the spins started along c. All the others leave it out.", "The hull is built from a list of measured and predicted phases of these elements, in the same method. Most of those were relaxed by a learned potential and then loosely by DFT, which in a few left the potential's cell as it was.", "The states at the Fermi level are averaged over about 0.1 eV.", "A label such as La1 counts that element's sites, in the structure's order.", "Our list of phases has no other structure of this formula, so none was compared.", "r²SCAN puts grey tin, the reference for Sn, about 0.1 eV per atom too far below white tin, the metal (against the real difference in Mehl et al., arXiv:2010.07168). So a metal's formation energy can be about 0.1 eV too high for each Sn atom, as our fit to measured intermetallics also finds, with a wide scatter. That changes its energy above the hull only where elemental Sn is a competing phase."], "caution": "Some of these results are doubtful; see the notes after them.", "values": {"formation_energy_eV_per_atom": -0.751, "energy_above_hull_meV_per_atom": 47, "cohesive_energy_eV_per_atom": 4.87, "band_gap_eV": 0.0, "states_at_fermi_level_per_eV_per_atom": 0.74, "unenhanced_sommerfeld_coefficient_mJ_per_K2_per_mol_of_atoms": 1.74, "density_g_per_cm3": 6.41, "volume_Å3_per_atom": 30.57, "magnetic_order": "ferromagnetic", "kind_of_order_is_decided_in_this_method": true, "net_moment_μB_per_formula_unit": 0.91, "formation_energy_with_spin_orbit_eV_per_atom": -0.754, "band_gap_with_spin_orbit_eV": 0.0, "states_at_fermi_level_with_spin_orbit_per_eV_per_atom": 0.79, "dimensions_of_bonding": 3, "is_polar": false, "nearest_neighbours_Å": {"La–C": 2.68, "La–Sn": 3.36}, "neighbours": {"La1": "6 Sn at 3.36 Å and 2 La at 3.52 Å", "La2": "2 C at 2.68 Å (82° apart), 5 Sn (2 at 3.41, 1 at 3.55 and 2 at 4.01 Å) and 2 La at 3.50 Å", "Sn": "9 La (7 at 3.36 to 3.55 and 2 at 4.01 Å) and 2 Sn at 3.88 Å", "C": "6 La at 2.68 Å [CLa₆ octahedron, angles 82 to 98°]"}, "lowest_mixture_of_other_formulas": [{"formula": "La4Sn3", "space_group": "I-43d", "share_of_atoms": 0.676, "formation_energy_eV_per_atom": -0.931, "structure_is_by_analogy": true}, {"formula": "La3SnC", "space_group": "Pm-3m", "share_of_atoms": 0.217, "formation_energy_eV_per_atom": -0.616, "structure_is_from": "the Materials Project"}, {"formula": "La4C7", "space_group": "P2_1/c", "share_of_atoms": 0.106, "formation_energy_eV_per_atom": -0.325, "structure_is_by_analogy": true}], "energy_above_that_mixture_meV_per_atom": 47}, "structure": {"cell": {"a": 9.503, "c": 7.036}, "sites": [["La", "4d", "1/3", "2/3", 0], ["La", "6g", 0.2126, 0, 0.25], ["Sn", "6g", 0.5858, 0, 0.25], ["C", "2b", 0, 0, 0]], "relaxed_in": "r²SCAN", "before_relaxation": {"source": "a calculated one from the Materials Project", "space_group": "P6_3/mcm", "cell": {"a": 9.559, "c": 6.878}, "sites": [["La", "4d", "1/3", "2/3", 0], ["La", "6g", 0.2124, 0, 0.25], ["Sn", "6g", 0.5899, 0, 0.25], ["C", "2b", 0, 0, 0]]}}, "notes_on_the_results": {"notes": ["The formation energy is relative to double hcp La, grey Sn and graphite.", "The relaxed crystal is itself among the listed phases, one from the Materials Project, and the Materials Project or the COD lists a sample in its space group.", "DFT often gives a metal weak moments that the real one lacks, so this one's may not be real."]}, "run_times": {"relaxation_and_ground_state": ["r²SCAN single point, 4 runs (18 atoms): from 18 s (96 k-points, light settings) to 43 s (189 k-points) on 4 vCPUs (AMD EPYC), summing to 2.3 min.", "r²SCAN single point, 8 runs (spin-polarised): from 16 s to 58 s (both of those: 18 atoms, 96 k-points, light settings) on 16 vCPUs (AMD EPYC), summing to 4.2 min.", "r²SCAN relaxation, 2 runs (18 atoms, 96 k-points): 17 s (3 steps) and 44 s (spin-polarised, 5 steps) on 16 vCPUs (AMD EPYC).", "r²SCAN single point with band energies (18 atoms, 189 k-points, bands at 68 k-points, spin-polarised): 54 s on 16 vCPUs (AMD EPYC).", "r²SCAN single point with density of states (18 atoms, 36 k-points, 288-point k-mesh for the density of states, spin-polarised): 32 s on 16 vCPUs (AMD EPYC).", "r²SCAN+SOC single point with density of states (18 atoms, 36 k-points, 288-point k-mesh for the density of states): 5.2 min on 16 vCPUs (AMD EPYC).", "Together these used 3.3 vCPU-hours."]}}